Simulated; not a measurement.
{"step": "CH3CH2CHC* → CH3CHCHC* + H*", "face": "RuAl(110)", "about": "Part of a network of reactions for the thermal atomic layer deposition of RuAl on itself. The slab was cut from the crystal at rev-vdW-DF2's lattice (a = 2.993 Å), and is 6.3 Å thick, with its lowest 50% of atoms held and Al and Ru outermost. In rev-vdW-DF2 its surface energy is 42% above that of the lowest face that was tried, (100), at chemical potentials midway between those of the film's equilibria with its two neighbouring solids. In rev-vdW-DF2's tests of this slab with Cl, CO and an adatom, a finer k-mesh than the energies' moved an energy of adsorption by up to 0.007 eV (0.4%), a wider cell (where the site was the same) by 0.01 eV (0.6%), and more held layers by 0.05 eV (2.7%), where the percentages are of those energies' mean size. The clean slab has no moment in rev-vdW-DF2, but r²SCAN+rVV10 has a magnetic state that is 1 meV an atom lower, which isn't used.", "method": "Plane-wave PAW DFT in our DFT code. rev-vdW-DF2 made the structures and vibrations, from starts that learned potentials proposed, and r²SCAN+rVV10, optB88-vdW and RPBE are single points on those structures. optB88-vdW is close kin to rev-vdW-DF2, so their agreement shows little, and RPBE has no dispersion, so it binds large fragments too weakly. A star marks what is adsorbed. Each fragment is alone in its cell on a clean face, where a film that grows is crowded and rough. Energies are electronic, with no zero-point energy unless they say so. The slab is Al32Ru32, with its lowest 32 atoms held, in a cell of 1.01 nm² by 25 Å, with a dipole correction. Its k-mesh is 2×2 shifted for structures and 3×3 for energies, which are extrapolated from a Gaussian smearing of 0.2 eV. Each energy had a search for lower electronic states. rev-vdW-DF2's also tested for a magnet, and the other methods have spin only where it found one. Wavenumbers are with the slab held still, so by the reduced mass the stretch of a bond to one of its atoms is too low, by up to about half where that atom is much the lighter. Reactants and products are each at their lowest found, and apart, from runs that aren't among those timed here. Atoms count as bonded within 1.22 times the sum of their covalent radii plus 0.1 Å, and hollows of different stacking aren't told apart.", "search": "The learned potential PET-MAD began 18 scans and 40 guesses with the bonds half made, and refined the lowest, which it also tried at 24 other places. Another learned potential climbed from 32 copies of the lowest tops. DFT tried 4 of the lowest paths, and a lower one may exist. Moves between sites and conformers are taken to be faster than the step. One calculator jumped between all these structures, which is the likely cause of any warning on its trajectory's energy.", "known_errors": ["Against 15 barriers of small molecules on Ru, Rh, Ir and NiAl, derived from measurements (three are those of functionals that match molecular beams, one of them RPBE), the mean absolute error was 0.41 eV (46% of the mean size) in rev-vdW-DF2, 0.50 (55%) in r²SCAN+rVV10, 0.35 (39%) in optB88-vdW and 0.16 (18%) in RPBE. On average rev-vdW-DF2 put the 7 from the gas 0.56 eV (77%) too low, the 5 splittings on the surface 0.29 eV (31%) too low and the 3 recombinations 0.28 eV (22%) too high. In rev-vdW-DF2, 29 differences between them of over 0.2 eV (0.87 on average) were 58% off, and 86% had the right sign. So rev-vdW-DF2 missed our pass mark (0.2 eV and 25%, with differences under 50% off and 85% right in sign). RPBE met it. Trends between faces are barely tested. No measured case had a halogen, a precursor or a large ligand, or was on Mo or a silicide.", "A random 162 steps were searched again on PET-MAD alone, about three times as hard and from another seed. In rev-vdW-DF2 its top was over 0.1 eV lower (about 14% of a typical barrier) in 24, and that much higher in 11. Only 10 of the lower ones were converged saddles that lead to the products, and those were at most 0.5 eV lower.", "As a test of the program alone, VASP made r²SCAN+rVV10 single points on the same structures for 1099 steps of smaller fragments without spin. Its barriers differed from our DFT code's by a mean 0.004 eV (0.6% of their mean size), and by at most 0.03."], "outcome": "The top is a saddle that was converged on DFT's forces, with a negative curvature along its mode. DFT relaxations from its two sides gave the structures before and after it. Those could stop at 0.05 eV/Å, so either may be a shelf and no true minimum.", "top_above_the_reactants_eV": {"rev-vdW-DF2": 0.62, "r²SCAN+rVV10": 0.58, "optB88-vdW": 0.67, "RPBE": 0.8, "range": "0.22 eV, 33% of their mean size (0.09 eV without RPBE)"}, "reaction_energy_eV": {"rev-vdW-DF2": -0.26, "r²SCAN+rVV10": -0.4, "optB88-vdW": -0.18, "RPBE": -0.05, "range": "0.35 eV, 157% of their mean size (0.22 eV without RPBE)", "signs": "agree"}, "rates": {"about": "By transition-state theory, at kT/h over the highest in free energy of the top and the two sides, with no tunnelling, diffusion or count of equivalent paths. Where two fragments meet, a constant is per site, and is to be multiplied by both coverages. The adsorbate's atoms vibrate harmonically on a rigid slab, with imaginary modes and those under 50 cm⁻¹ raised to that, which understates the entropy of what is loosely bound.", "°C": [200, 300, 400], "forward": {"rev-vdW-DF2_zero_point_change_to_the_top_eV": -0.12, "rev-vdW-DF2_prefactor_over_the_top_at_300_°C_per_s": "1.3e+12", "log10_rate_constant_per_s": {"rev-vdW-DF2": [6.8, 7.7, 8.4], "r²SCAN+rVV10": [7.2, 8.0, 8.7], "optB88-vdW": [6.2, 7.2, 8.0], "RPBE": [4.8, 6.1, 7.0], "range": [2.4, 1.9, 1.7], "range_without_RPBE": [1.0, 0.8, 0.7]}}, "backward": {"rev-vdW-DF2_zero_point_change_to_the_top_eV": 0.02, "rev-vdW-DF2_prefactor_over_the_top_at_300_°C_per_s": "2.0e+12", "log10_rate_constant_per_s": {"rev-vdW-DF2": [2.7, 4.4, 5.6], "r²SCAN+rVV10": [1.7, 3.5, 4.8], "optB88-vdW": [3.0, 4.6, 5.8], "RPBE": [3.0, 4.7, 5.8], "range": [1.3, 1.2, 1.0], "range_without_RPBE": [1.3, 1.1, 1.0]}}}, "in_rev-vdW-DF2": {"apart": {"CH3CH2CHC*": "C to 2 Al and 2 Ru; C to 1 Ru", "CH3CHCHC*": "C to 1 Al and 2 Ru; C to 1 Ru (×2)", "H*": "H to 2 Ru"}, "along_the_path": {"before": {"eV_against_the_top_on_the_structures_mesh": -0.62, "parting_C4–H6_Å": 1.1, "bonded": "C to 1 Al and 2 Ru; C to 1 Ru"}, "top": {"eV_against_the_top_on_the_structures_mesh": 0.0, "parting_C4–H6_Å": 1.33, "bonded": "C to 1 Al and 2 Ru; C to 1 Ru (×2); H to 1 Ru"}, "after": {"eV_against_the_top_on_the_structures_mesh": -0.48, "parting_C4–H6_Å": 2.28, "bonded": "C to 1 Al and 2 Ru; C to 1 Ru (×2); H to 1 Al and 2 Ru"}}, "at_the_top": {"bonds_to_the_slab_Å": {"C1–Ru(s)": [1.93, 2.14], "C1–Al(s)": [2.08], "C2–Ru(s)": [2.17], "C4–Ru(s)": [2.39], "H6–Ru(s)": [1.8]}, "own_bonds_Å": {"C1–C2": 1.42, "C2–C4": 1.47, "C4–H6": 1.33, "C4–C7": 1.52}, "bader_charge_e": -0.85, "bader_charges_e": {"C1": -0.82, "C2": -0.1, "C4": -0.05, "C7": 0.03}, "work_function_eV": {"clean": 4.91, "with_it": 4.25}, "d_band_centre_of_the_bonded_atoms_when_clean_eV": -0.83, "largest_move_of_a_slab_atom_Å": 0.3, "wavenumbers_cm-1": "261i 54 144 195 214 247 335 365 431 563 626 714 874 907 1009 1062 1134 1170 1186 1270 1349 1363 1433 1440 1554 2942 2975 2983 3011 3025", "structure_Å": "C1 0.00 0.00 1.30; C2 -1.06 -0.24 2.21; H3 -1.62 0.59 2.67; C4 -1.43 -1.61 2.59; H5 -0.57 -2.26 2.80; H6 -1.88 -2.29 1.54; C7 -2.58 -1.77 3.57; H8 -2.25 -1.47 4.57; H9 -2.93 -2.81 3.61; H10 -3.43 -1.14 3.28; Al(s) 1.23 -1.14 0.07; Ru(s) 0.30 1.39 0.00; Ru(s) -1.51 -1.09 0.26"}}, "run_times": ["a search for a fragment's poses with the learned potential PET-MAD (74 atoms): 506 s on 16 vCPUs (AMD EPYC).", "a search for a step's saddles with the learned potential PET-MAD (74 atoms): 419 s on 16 vCPUs (Intel Xeon).", "rev-vdW-DF2 search for a saddle and its ends in our DFT code, with the learned potential PET-MAD choosing the steps, 2 runs (74 atoms): 705 to 710 s each on 16 vCPUs (AMD EPYC, Intel Xeon).", "rev-vdW-DF2 relaxation of a slab in our DFT code (64 atoms): 22 s on 16 vCPUs (AMD EPYC).", "rev-vdW-DF2 single point on a slab in our DFT code, with a search for lower electronic states, 3 runs (64 to 74 atoms): 15 to 615 s each on 16 vCPUs (AMD EPYC, Intel Xeon).", "r²SCAN+rVV10 single point on a slab in our DFT code, with a search for lower electronic states, 2 runs (64 to 74 atoms): 96 to 202 s each on 16 vCPUs (AMD EPYC, Intel Xeon).", "optB88-vdW single point on a slab in our DFT code, with a search for lower electronic states, 2 runs (64 to 74 atoms): 29 to 75 s each on 16 vCPUs (AMD EPYC, Intel Xeon).", "RPBE single point on a slab in our DFT code, with a search for lower electronic states, 2 runs (64 to 74 atoms): 24 to 40 s each on 16 vCPUs (AMD EPYC, Intel Xeon).", "searches for saddles and their ends with a learned potential, and not DFT (74 atoms): 6 s on one shared H100.", "rev-vdW-DF2 force constants of an adsorbate by finite differences in our DFT code, 2 runs (74 atoms): 319 to 578 s each on 16 vCPUs (AMD EPYC, Intel Xeon)."]}